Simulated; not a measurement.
{"series": "dissociative adsorption, as the crystal changes (reaction: PH₂C(CH₃)₃(g) → PHC(CH₃)₃* + H*; face: (110); cover of the other sites: none; site: two bonded surface atoms)", "what_changes": "the crystal", "about": "These values are gathered from the members' own records, and the series may have further members that aren't given here. A pair of members is compared in the methods that have both. The methods disagree on it if two put it in opposite orders, each by more than any stated margin, and it's otherwise too close to tell if one is within that margin. Signs are counted likewise. A percentage is null where the mean size is within the margin. Agreement between methods doesn't show that they're right.", "quantities": [{"quantity": "the barrier from the lowest earlier minimum on the surface to the saddle, in eV", "methods_and_checks": ["Plane-wave PAW DFT on slabs in the DFT code, with no zero-point terms. A learned potential proposed the structures, r²SCAN+rVV10 converged them, and any other method is a single point on those. This sort of step missed our check against measurements. Against 3 measured activation energies of hydrides' and HCl's sticking on Si(001) and Ge(001), with zero-point terms added and the lowest of our mechanisms for each, r²SCAN+rVV10 was off by 0.33 eV on average (98% of their mean size), and too low in each. On the same structures the error was 0.26 eV (77%) in HSE06-D3(BJ), 0.21 eV (62%) in rev-vdW-DF2, 0.19 eV (57%) in RPBE. An apparent activation energy of sticking is only a rough measure of the saddle's energy from the gas. RPBE has no dispersion term, so can put a state that dispersion binds, as it does a large adsorbed molecule, far too high. The methods' agreement is therefore also counted without it."], "members": [{"member": "AlSb, at two bonded surface atoms (bare Al and bare Sb)", "note": "In its lowest product a fragment is also bonded to a further atom of the surface, and other members may have missed such a form. Its reaction energy is for the product in which PHC(CH₃)₃ goes to the Sb atom and H to the Al atom, and its other values are for a path on which PHC(CH₃)₃ goes to the Al atom and H to the Sb atom.", "r²SCAN+rVV10": 1.56, "HSE06-D3(BJ)": 1.63, "rev-vdW-DF2": 1.48, "RPBE": 1.48, "ωB97M-V": 1.8}, {"member": "GaAs, at two bonded surface atoms (bare Ga and bare As)", "note": "Its reaction energy is for the product in which PHC(CH₃)₃ goes to the As atom and H to the Ga atom, and its other values are for a path on which PHC(CH₃)₃ goes to the Ga atom and H to the As atom.", "r²SCAN+rVV10": 1.48, "HSE06-D3(BJ)": 1.54, "rev-vdW-DF2": 1.42, "RPBE": 1.4, "ωB97M-V": 1.77}, {"member": "GaSb, at two bonded surface atoms (bare Ga and bare Sb)", "note": "Its reaction energy is for the product in which PHC(CH₃)₃ goes to the Sb atom and H to the Ga atom, and its other values are for a path on which PHC(CH₃)₃ goes to the Ga atom and H to the Sb atom.", "r²SCAN+rVV10": 1.57, "HSE06-D3(BJ)": 1.64, "rev-vdW-DF2": 1.51, "RPBE": 1.5, "ωB97M-V": 1.84}, {"member": "InAs, at two bonded surface atoms (bare In and bare As)", "r²SCAN+rVV10": 1.49, "HSE06-D3(BJ)": 1.56, "rev-vdW-DF2": 1.43, "RPBE": 1.38, "ωB97M-V": 1.8}, {"member": "InSb, at two bonded surface atoms (bare In and bare Sb)", "note": "Its reaction energy is for the product in which PHC(CH₃)₃ goes to the Sb atom and H to the In atom, and its other values are for a path on which PHC(CH₃)₃ goes to the In atom and H to the Sb atom.", "r²SCAN+rVV10": 1.61, "HSE06-D3(BJ)": 1.68, "rev-vdW-DF2": 1.54, "RPBE": 1.54, "ωB97M-V": 1.88}], "agreement": {"margin": 0.03, "all methods but RPBE": {"on_each_member's_sign": {"agree": 5, "disagree": 0}, "on_each_pair's_order": {"agree": 5, "disagree": 0, "too_close_to_tell": 5}}, "all methods": {"on_each_member's_sign": {"agree": 5, "disagree": 0}, "on_each_pair's_order": {"agree": 5, "disagree": 0, "too_close_to_tell": 5}}, "HSE06-D3(BJ) against r²SCAN+rVV10": {"on_each_member's_sign": {"agree": 5, "disagree": 0}, "on_each_pair's_order": {"agree": 8, "disagree": 0, "too_close_to_tell": 2}, "mean_difference": 0.068, "mean_absolute_difference_as_percent_of_the_mean_size": 4.4, "mean_absolute_difference_in_changes_between_members_as_percent_of_their_mean_size": 5.9}, "rev-vdW-DF2 against r²SCAN+rVV10": {"on_each_member's_sign": {"agree": 5, "disagree": 0}, "on_each_pair's_order": {"agree": 7, "disagree": 0, "too_close_to_tell": 3}, "mean_difference": -0.066, "mean_absolute_difference_as_percent_of_the_mean_size": 4.3, "mean_absolute_difference_in_changes_between_members_as_percent_of_their_mean_size": 14.7}, "ωB97M-V against r²SCAN+rVV10": {"on_each_member's_sign": {"agree": 5, "disagree": 0}, "on_each_pair's_order": {"agree": 6, "disagree": 0, "too_close_to_tell": 4}, "mean_difference": 0.276, "mean_absolute_difference_as_percent_of_the_mean_size": 17.9, "mean_absolute_difference_in_changes_between_members_as_percent_of_their_mean_size": 47.1}, "RPBE against r²SCAN+rVV10": {"on_each_member's_sign": {"agree": 5, "disagree": 0}, "on_each_pair's_order": {"agree": 8, "disagree": 0, "too_close_to_tell": 2}, "mean_difference": -0.082, "mean_absolute_difference_as_percent_of_the_mean_size": 5.3, "mean_absolute_difference_in_changes_between_members_as_percent_of_their_mean_size": 26.5}}}, {"quantity": "the largest rise on the whole way from the reactants to the products, any desorption included, in eV", "methods_and_checks": ["Plane-wave PAW DFT on slabs in the DFT code, with no zero-point terms. A learned potential proposed the structures, r²SCAN+rVV10 converged them, and any other method is a single point on those. This sort of step missed our check against measurements. Against 3 measured activation energies of hydrides' and HCl's sticking on Si(001) and Ge(001), with zero-point terms added and the lowest of our mechanisms for each, r²SCAN+rVV10 was off by 0.33 eV on average (98% of their mean size), and too low in each. On the same structures the error was 0.26 eV (77%) in HSE06-D3(BJ), 0.21 eV (62%) in rev-vdW-DF2, 0.19 eV (57%) in RPBE. An apparent activation energy of sticking is only a rough measure of the saddle's energy from the gas. RPBE has no dispersion term, so can put a state that dispersion binds, as it does a large adsorbed molecule, far too high. The methods' agreement is therefore also counted without it."], "members": [{"member": "AlSb, at two bonded surface atoms (bare Al and bare Sb)", "note": "In its lowest product a fragment is also bonded to a further atom of the surface, and other members may have missed such a form. Its reaction energy is for the product in which PHC(CH₃)₃ goes to the Sb atom and H to the Al atom, and its other values are for a path on which PHC(CH₃)₃ goes to the Al atom and H to the Sb atom.", "r²SCAN+rVV10": 1.56, "HSE06-D3(BJ)": 1.63, "rev-vdW-DF2": 1.48, "RPBE": 1.48, "ωB97M-V": 1.8}, {"member": "GaAs, at two bonded surface atoms (bare Ga and bare As)", "note": "Its reaction energy is for the product in which PHC(CH₃)₃ goes to the As atom and H to the Ga atom, and its other values are for a path on which PHC(CH₃)₃ goes to the Ga atom and H to the As atom.", "r²SCAN+rVV10": 1.48, "HSE06-D3(BJ)": 1.54, "rev-vdW-DF2": 1.42, "RPBE": 1.4, "ωB97M-V": 1.77}, {"member": "GaSb, at two bonded surface atoms (bare Ga and bare Sb)", "note": "Its reaction energy is for the product in which PHC(CH₃)₃ goes to the Sb atom and H to the Ga atom, and its other values are for a path on which PHC(CH₃)₃ goes to the Ga atom and H to the Sb atom.", "r²SCAN+rVV10": 1.57, "HSE06-D3(BJ)": 1.64, "rev-vdW-DF2": 1.51, "RPBE": 1.5, "ωB97M-V": 1.84}, {"member": "InAs, at two bonded surface atoms (bare In and bare As)", "r²SCAN+rVV10": 1.49, "HSE06-D3(BJ)": 1.56, "rev-vdW-DF2": 1.43, "RPBE": 1.38, "ωB97M-V": 1.8}, {"member": "InSb, at two bonded surface atoms (bare In and bare Sb)", "note": "Its reaction energy is for the product in which PHC(CH₃)₃ goes to the Sb atom and H to the In atom, and its other values are for a path on which PHC(CH₃)₃ goes to the In atom and H to the Sb atom.", "r²SCAN+rVV10": 1.61, "HSE06-D3(BJ)": 1.68, "rev-vdW-DF2": 1.54, "RPBE": 1.54, "ωB97M-V": 1.88}], "agreement": {"margin": 0.03, "all methods but RPBE": {"on_each_member's_sign": {"agree": 5, "disagree": 0}, "on_each_pair's_order": {"agree": 5, "disagree": 0, "too_close_to_tell": 5}}, "all methods": {"on_each_member's_sign": {"agree": 5, "disagree": 0}, "on_each_pair's_order": {"agree": 5, "disagree": 0, "too_close_to_tell": 5}}, "HSE06-D3(BJ) against r²SCAN+rVV10": {"on_each_member's_sign": {"agree": 5, "disagree": 0}, "on_each_pair's_order": {"agree": 8, "disagree": 0, "too_close_to_tell": 2}, "mean_difference": 0.068, "mean_absolute_difference_as_percent_of_the_mean_size": 4.4, "mean_absolute_difference_in_changes_between_members_as_percent_of_their_mean_size": 5.9}, "rev-vdW-DF2 against r²SCAN+rVV10": {"on_each_member's_sign": {"agree": 5, "disagree": 0}, "on_each_pair's_order": {"agree": 7, "disagree": 0, "too_close_to_tell": 3}, "mean_difference": -0.066, "mean_absolute_difference_as_percent_of_the_mean_size": 4.3, "mean_absolute_difference_in_changes_between_members_as_percent_of_their_mean_size": 14.7}, "ωB97M-V against r²SCAN+rVV10": {"on_each_member's_sign": {"agree": 5, "disagree": 0}, "on_each_pair's_order": {"agree": 6, "disagree": 0, "too_close_to_tell": 4}, "mean_difference": 0.276, "mean_absolute_difference_as_percent_of_the_mean_size": 17.9, "mean_absolute_difference_in_changes_between_members_as_percent_of_their_mean_size": 47.1}, "RPBE against r²SCAN+rVV10": {"on_each_member's_sign": {"agree": 5, "disagree": 0}, "on_each_pair's_order": {"agree": 8, "disagree": 0, "too_close_to_tell": 2}, "mean_difference": -0.082, "mean_absolute_difference_as_percent_of_the_mean_size": 5.3, "mean_absolute_difference_in_changes_between_members_as_percent_of_their_mean_size": 26.5}}}, {"quantity": "the saddle's energy from the gas, in eV", "methods_and_checks": ["Plane-wave PAW DFT on slabs in the DFT code, with no zero-point terms. A learned potential proposed the structures, r²SCAN+rVV10 converged them, and any other method is a single point on those. This sort of step missed our check against measurements. Against 3 measured activation energies of hydrides' and HCl's sticking on Si(001) and Ge(001), with zero-point terms added and the lowest of our mechanisms for each, r²SCAN+rVV10 was off by 0.33 eV on average (98% of their mean size), and too low in each. On the same structures the error was 0.26 eV (77%) in HSE06-D3(BJ), 0.21 eV (62%) in rev-vdW-DF2, 0.19 eV (57%) in RPBE. An apparent activation energy of sticking is only a rough measure of the saddle's energy from the gas. RPBE has no dispersion term, so can put a state that dispersion binds, as it does a large adsorbed molecule, far too high. The methods' agreement is therefore also counted without it."], "members": [{"member": "AlSb, at two bonded surface atoms (bare Al and bare Sb)", "note": "In its lowest product a fragment is also bonded to a further atom of the surface, and other members may have missed such a form. Its reaction energy is for the product in which PHC(CH₃)₃ goes to the Sb atom and H to the Al atom, and its other values are for a path on which PHC(CH₃)₃ goes to the Al atom and H to the Sb atom.", "r²SCAN+rVV10": 0.18, "HSE06-D3(BJ)": 0.02, "rev-vdW-DF2": 0.28, "RPBE": 0.98, "ωB97M-V": 0.42}, {"member": "GaAs, at two bonded surface atoms (bare Ga and bare As)", "note": "Its reaction energy is for the product in which PHC(CH₃)₃ goes to the As atom and H to the Ga atom, and its other values are for a path on which PHC(CH₃)₃ goes to the Ga atom and H to the As atom.", "r²SCAN+rVV10": 0.25, "HSE06-D3(BJ)": 0.12, "rev-vdW-DF2": 0.42, "RPBE": 1.17, "ωB97M-V": 0.56}, {"member": "GaSb, at two bonded surface atoms (bare Ga and bare Sb)", "note": "Its reaction energy is for the product in which PHC(CH₃)₃ goes to the Sb atom and H to the Ga atom, and its other values are for a path on which PHC(CH₃)₃ goes to the Ga atom and H to the Sb atom.", "r²SCAN+rVV10": 0.38, "HSE06-D3(BJ)": 0.22, "rev-vdW-DF2": 0.53, "RPBE": 1.28, "ωB97M-V": 0.63}, {"member": "InAs, at two bonded surface atoms (bare In and bare As)", "r²SCAN+rVV10": 0.39, "HSE06-D3(BJ)": 0.26, "rev-vdW-DF2": 0.52, "RPBE": 1.19, "ωB97M-V": 0.67}, {"member": "InSb, at two bonded surface atoms (bare In and bare Sb)", "note": "Its reaction energy is for the product in which PHC(CH₃)₃ goes to the Sb atom and H to the In atom, and its other values are for a path on which PHC(CH₃)₃ goes to the In atom and H to the Sb atom.", "r²SCAN+rVV10": 0.56, "HSE06-D3(BJ)": 0.41, "rev-vdW-DF2": 0.67, "RPBE": 1.35, "ωB97M-V": 0.79}], "agreement": {"margin": 0.03, "all methods but RPBE": {"on_each_member's_sign": {"agree": 4, "disagree": 0, "too_close_to_tell": 1}, "on_each_pair's_order": {"agree": 9, "disagree": 0, "too_close_to_tell": 1}}, "all methods": {"on_each_member's_sign": {"agree": 4, "disagree": 0, "too_close_to_tell": 1}, "on_each_pair's_order": {"agree": 8, "disagree": 1, "too_close_to_tell": 1}}, "HSE06-D3(BJ) against r²SCAN+rVV10": {"on_each_member's_sign": {"agree": 4, "disagree": 0, "too_close_to_tell": 1}, "on_each_pair's_order": {"agree": 9, "disagree": 0, "too_close_to_tell": 1}, "mean_difference": -0.146, "mean_absolute_difference_as_percent_of_the_mean_size": 41.5, "mean_absolute_difference_in_changes_between_members_as_percent_of_their_mean_size": 10.0}, "rev-vdW-DF2 against r²SCAN+rVV10": {"on_each_member's_sign": {"agree": 5, "disagree": 0}, "on_each_pair's_order": {"agree": 9, "disagree": 0, "too_close_to_tell": 1}, "mean_difference": 0.132, "mean_absolute_difference_as_percent_of_the_mean_size": 37.5, "mean_absolute_difference_in_changes_between_members_as_percent_of_their_mean_size": 20.0}, "ωB97M-V against r²SCAN+rVV10": {"on_each_member's_sign": {"agree": 5, "disagree": 0}, "on_each_pair's_order": {"agree": 9, "disagree": 0, "too_close_to_tell": 1}, "mean_difference": 0.262, "mean_absolute_difference_as_percent_of_the_mean_size": 74.4, "mean_absolute_difference_in_changes_between_members_as_percent_of_their_mean_size": 22.2}, "RPBE against r²SCAN+rVV10": {"on_each_member's_sign": {"agree": 5, "disagree": 0}, "on_each_pair's_order": {"agree": 8, "disagree": 0, "too_close_to_tell": 2}, "mean_difference": 0.842, "mean_absolute_difference_as_percent_of_the_mean_size": 239.2, "mean_absolute_difference_in_changes_between_members_as_percent_of_their_mean_size": 40.0}}}, {"quantity": "the adsorption energy, in eV", "methods_and_checks": ["Plane-wave PAW DFT on slabs in the DFT code, with no zero-point terms. A learned potential proposed the structures, r²SCAN+rVV10 converged them, and any other method is a single point on those. This sort of step missed our check against measurements. Against 3 measured activation energies of hydrides' and HCl's sticking on Si(001) and Ge(001), with zero-point terms added and the lowest of our mechanisms for each, r²SCAN+rVV10 was off by 0.33 eV on average (98% of their mean size), and too low in each. On the same structures the error was 0.26 eV (77%) in HSE06-D3(BJ), 0.21 eV (62%) in rev-vdW-DF2, 0.19 eV (57%) in RPBE. An apparent activation energy of sticking is only a rough measure of the saddle's energy from the gas. RPBE has no dispersion term, so can put a state that dispersion binds, as it does a large adsorbed molecule, far too high. The methods' agreement is therefore also counted without it."], "members": [{"member": "AlSb, at two bonded surface atoms (bare Al and bare Sb)", "note": "In its lowest product a fragment is also bonded to a further atom of the surface, and other members may have missed such a form. Its reaction energy is for the product in which PHC(CH₃)₃ goes to the Sb atom and H to the Al atom, and its other values are for a path on which PHC(CH₃)₃ goes to the Al atom and H to the Sb atom.", "r²SCAN+rVV10": -1.38, "HSE06-D3(BJ)": -1.61, "rev-vdW-DF2": -1.2, "RPBE": -0.5, "ωB97M-V": -1.39}, {"member": "GaAs, at two bonded surface atoms (bare Ga and bare As)", "note": "Its reaction energy is for the product in which PHC(CH₃)₃ goes to the As atom and H to the Ga atom, and its other values are for a path on which PHC(CH₃)₃ goes to the Ga atom and H to the As atom.", "r²SCAN+rVV10": -1.22, "HSE06-D3(BJ)": -1.42, "rev-vdW-DF2": -1.01, "RPBE": -0.23, "ωB97M-V": -1.21}, {"member": "GaSb, at two bonded surface atoms (bare Ga and bare Sb)", "note": "Its reaction energy is for the product in which PHC(CH₃)₃ goes to the Sb atom and H to the Ga atom, and its other values are for a path on which PHC(CH₃)₃ goes to the Ga atom and H to the Sb atom.", "r²SCAN+rVV10": -1.19, "HSE06-D3(BJ)": -1.42, "rev-vdW-DF2": -0.97, "RPBE": -0.22, "ωB97M-V": -1.21}, {"member": "InAs, at two bonded surface atoms (bare In and bare As)", "r²SCAN+rVV10": -1.1, "HSE06-D3(BJ)": -1.3, "rev-vdW-DF2": -0.91, "RPBE": -0.19, "ωB97M-V": -1.13}, {"member": "InSb, at two bonded surface atoms (bare In and bare Sb)", "note": "Its reaction energy is for the product in which PHC(CH₃)₃ goes to the Sb atom and H to the In atom, and its other values are for a path on which PHC(CH₃)₃ goes to the In atom and H to the Sb atom.", "r²SCAN+rVV10": -1.05, "HSE06-D3(BJ)": -1.26, "rev-vdW-DF2": -0.87, "RPBE": -0.19, "ωB97M-V": -1.1}], "agreement": {"margin": 0.03, "all methods but RPBE": {"on_each_member's_sign": {"agree": 5, "disagree": 0}, "on_each_pair's_order": {"agree": 8, "disagree": 0, "too_close_to_tell": 2}}, "all methods": {"on_each_member's_sign": {"agree": 5, "disagree": 0}, "on_each_pair's_order": {"agree": 6, "disagree": 0, "too_close_to_tell": 4}}, "HSE06-D3(BJ) against r²SCAN+rVV10": {"on_each_member's_sign": {"agree": 5, "disagree": 0}, "on_each_pair's_order": {"agree": 9, "disagree": 0, "too_close_to_tell": 1}, "mean_difference": -0.214, "mean_absolute_difference_as_percent_of_the_mean_size": 18.0, "mean_absolute_difference_in_changes_between_members_as_percent_of_their_mean_size": 11.5}, "rev-vdW-DF2 against r²SCAN+rVV10": {"on_each_member's_sign": {"agree": 5, "disagree": 0}, "on_each_pair's_order": {"agree": 9, "disagree": 0, "too_close_to_tell": 1}, "mean_difference": 0.196, "mean_absolute_difference_as_percent_of_the_mean_size": 16.5, "mean_absolute_difference_in_changes_between_members_as_percent_of_their_mean_size": 14.1}, "ωB97M-V against r²SCAN+rVV10": {"on_each_member's_sign": {"agree": 5, "disagree": 0}, "on_each_pair's_order": {"agree": 8, "disagree": 0, "too_close_to_tell": 2}, "mean_difference": -0.02, "mean_absolute_difference_as_percent_of_the_mean_size": 2.0, "mean_absolute_difference_in_changes_between_members_as_percent_of_their_mean_size": 17.9}, "RPBE against r²SCAN+rVV10": {"on_each_member's_sign": {"agree": 5, "disagree": 0}, "on_each_pair's_order": {"agree": 6, "disagree": 0, "too_close_to_tell": 4}, "mean_difference": 0.922, "mean_absolute_difference_as_percent_of_the_mean_size": 77.6, "mean_absolute_difference_in_changes_between_members_as_percent_of_their_mean_size": 44.9}}}, {"quantity": "the reaction energy, in eV", "methods_and_checks": ["Plane-wave PAW DFT on slabs in the DFT code, with no zero-point terms. A learned potential proposed the structures, r²SCAN+rVV10 converged them, and any other method is a single point on those. This sort of step missed our check against measurements. Against 3 measured activation energies of hydrides' and HCl's sticking on Si(001) and Ge(001), with zero-point terms added and the lowest of our mechanisms for each, r²SCAN+rVV10 was off by 0.33 eV on average (98% of their mean size), and too low in each. On the same structures the error was 0.26 eV (77%) in HSE06-D3(BJ), 0.21 eV (62%) in rev-vdW-DF2, 0.19 eV (57%) in RPBE. An apparent activation energy of sticking is only a rough measure of the saddle's energy from the gas. RPBE has no dispersion term, so can put a state that dispersion binds, as it does a large adsorbed molecule, far too high. The methods' agreement is therefore also counted without it."], "members": [{"member": "AlSb, at two bonded surface atoms (bare Al and bare Sb)", "note": "In its lowest product a fragment is also bonded to a further atom of the surface, and other members may have missed such a form. Its reaction energy is for the product in which PHC(CH₃)₃ goes to the Sb atom and H to the Al atom, and its other values are for a path on which PHC(CH₃)₃ goes to the Al atom and H to the Sb atom.", "r²SCAN+rVV10": -0.84, "HSE06-D3(BJ)": -1.05, "rev-vdW-DF2": -0.78, "RPBE": 0.06, "ωB97M-V": -0.79}, {"member": "GaAs, at two bonded surface atoms (bare Ga and bare As)", "note": "Its reaction energy is for the product in which PHC(CH₃)₃ goes to the As atom and H to the Ga atom, and its other values are for a path on which PHC(CH₃)₃ goes to the Ga atom and H to the As atom.", "r²SCAN+rVV10": -0.81, "HSE06-D3(BJ)": -1.01, "rev-vdW-DF2": -0.66, "RPBE": 0.22, "ωB97M-V": -0.85}, {"member": "GaSb, at two bonded surface atoms (bare Ga and bare Sb)", "note": "Its reaction energy is for the product in which PHC(CH₃)₃ goes to the Sb atom and H to the Ga atom, and its other values are for a path on which PHC(CH₃)₃ goes to the Ga atom and H to the Sb atom.", "r²SCAN+rVV10": -0.7, "HSE06-D3(BJ)": -0.91, "rev-vdW-DF2": -0.54, "RPBE": 0.24, "ωB97M-V": -0.77}, {"member": "InAs, at two bonded surface atoms (bare In and bare As)", "r²SCAN+rVV10": -0.54, "HSE06-D3(BJ)": -0.75, "rev-vdW-DF2": -0.41, "RPBE": 0.3, "ωB97M-V": -0.61}, {"member": "InSb, at two bonded surface atoms (bare In and bare Sb)", "note": "Its reaction energy is for the product in which PHC(CH₃)₃ goes to the Sb atom and H to the In atom, and its other values are for a path on which PHC(CH₃)₃ goes to the In atom and H to the Sb atom.", "r²SCAN+rVV10": -0.36, "HSE06-D3(BJ)": -0.57, "rev-vdW-DF2": -0.25, "RPBE": 0.48, "ωB97M-V": -0.45}], "agreement": {"margin": 0.03, "all methods but RPBE": {"on_each_member's_sign": {"agree": 5, "disagree": 0}, "on_each_pair's_order": {"agree": 8, "disagree": 1, "too_close_to_tell": 1}}, "all methods": {"on_each_member's_sign": {"agree": 0, "disagree": 5}, "on_each_pair's_order": {"agree": 7, "disagree": 1, "too_close_to_tell": 2}}, "HSE06-D3(BJ) against r²SCAN+rVV10": {"on_each_member's_sign": {"agree": 5, "disagree": 0}, "on_each_pair's_order": {"agree": 9, "disagree": 0, "too_close_to_tell": 1}, "mean_difference": -0.208, "mean_absolute_difference_as_percent_of_the_mean_size": 32.0, "mean_absolute_difference_in_changes_between_members_as_percent_of_their_mean_size": 1.6}, "rev-vdW-DF2 against r²SCAN+rVV10": {"on_each_member's_sign": {"agree": 5, "disagree": 0}, "on_each_pair's_order": {"agree": 9, "disagree": 0, "too_close_to_tell": 1}, "mean_difference": 0.122, "mean_absolute_difference_as_percent_of_the_mean_size": 18.8, "mean_absolute_difference_in_changes_between_members_as_percent_of_their_mean_size": 19.5}, "ωB97M-V against r²SCAN+rVV10": {"on_each_member's_sign": {"agree": 5, "disagree": 0}, "on_each_pair's_order": {"agree": 8, "disagree": 0, "too_close_to_tell": 2}, "mean_difference": -0.044, "mean_absolute_difference_as_percent_of_the_mean_size": 9.8, "mean_absolute_difference_in_changes_between_members_as_percent_of_their_mean_size": 25.2}, "RPBE against r²SCAN+rVV10": {"on_each_member's_sign": {"agree": 0, "disagree": 5}, "on_each_pair's_order": {"agree": 8, "disagree": 0, "too_close_to_tell": 2}, "mean_difference": 0.91, "mean_absolute_difference_as_percent_of_the_mean_size": 140.0, "mean_absolute_difference_in_changes_between_members_as_percent_of_their_mean_size": 39.0}}}]}